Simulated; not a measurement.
{"formula": "LiF", "space_group": "Fm-3m", "property": "the cohesive energy", "method": {"name": "diffusion Monte Carlo on cohesion, starting from the crystal as relaxed in r²SCAN", "program": "QMCPACK 4.4.0; Quantum ESPRESSO 7.5", "as_run": ["QMCPACK calculated the energy by diffusion Monte Carlo, with the nodes of LDA's orbitals, for the structure that r²SCAN relaxed, and moved no atom."], "by_quantity": ["cohesive energy: diffusion Monte Carlo"], "in_general": "Fixed-node diffusion Monte Carlo on LDA's orbitals with ccECP pseudopotentials, extrapolated from two supercells and two time steps, without vibrations or spin–orbit coupling. In our tests this set-up missed twelve simple crystals' measurements without zero-point energy (Goldzak et al., 2022) by 0.05 eV per atom on average and 0.12 at most. r²SCAN's average was 0.06. This set-up missed some compounds of Ti or later groups' metals by up to 0.8. Quantum ESPRESSO gives the crystal's orbitals and size corrections, and QMCPACK its energy. The free atoms are QMCPACK's on PySCF's orbitals, or PySCF's alone for H, Li, Be, Na and Mg. Our own scripts extrapolate the energies.", "caveats": ["The error is that of the walks' statistics and of the extrapolation from two supercells to an endless crystal, with an allowance for the fixed nodes and the pseudopotentials. That allowance, 0.06 eV per atom, mostly cancels between two forms of one formula. But a run scatters by about 0.02, or about its statistical error where that is larger, and such scatter doesn't cancel."]}, "notes": ["QMCPACK calculated the energy by diffusion Monte Carlo, with the nodes of LDA's orbitals, for the structure that r²SCAN relaxed, and moved no atom.", "The error is that of the walks' statistics and of the extrapolation from two supercells to an endless crystal, with an allowance for the fixed nodes and the pseudopotentials. That allowance, 0.06 eV per atom, mostly cancels between two forms of one formula. But a run scatters by about 0.02, or about its statistical error where that is larger, and such scatter doesn't cancel. The statistical error is a chosen aim, which longer walks would lower."], "structure": {"cell": {"a": 3.99}, "sites": [["Li", "4a", 0, 0, 0], ["F", "4b", 0.5, 0.5, 0.5]], "relaxed_in": "r²SCAN", "starting_structure": "a measured one from the Crystallography Open Database"}, "values": {"cohesive_energy_by_diffusion_Monte_Carlo_in_eV_per_atom": 4.44, "correction_by_diffusion_Monte_Carlo_to_the_cohesive_energy_in_eV_per_atom": 0.04}, "notes_on_the_results": {"notes": ["Cohesive energy by diffusion Monte Carlo: 4.44 ± 0.07 eV per atom, from free atoms with the same pseudopotentials, without zero-point motion.", "r²SCAN itself gives 4.40 eV per atom, so the correction by diffusion Monte Carlo is 0.04 ± 0.07.", "The walks were in supercells of 16 and 60 atoms at a time step of 0.025 Ha⁻¹, and in the smaller at 0.05 too. Their cohesive energies were first corrected in LDA, by −0.001 and −0.002 eV per atom for their k-points, and by −0.414 and −0.110 for their size, after Kwee, Zhang and Krakauer (2008). The extrapolation to an endless crystal then changes the larger's by +0.030, and that to no time step by −0.066. The walks' statistics alone give an error of 0.017."], "on_the_method": {"uncertainty_of_the_calculation": {"cohesive energy": "0.07 eV per atom"}}}, "run_times": {"this_calculation": ["Quantum ESPRESSO, LDA ground states without and with the KZK finite-size correction (2 atoms, 640 k-points, 480 Ry cutoff): 31 s on 16 vCPUs (AMD EPYC)."]}}